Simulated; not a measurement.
{"formula": "La2HfZrPt2", "space_group": "Ibam", "property": "Bader charges", "method": {"name": "r²SCAN, with Bader's analysis of the density", "program": "our DFT code", "known_error": "In our tests on over 100 crystals, our DFT code's and VASP's mean charges of an element differed by 0.01 e in the median, and by about 0.3 e at most, in perchlorates, where our DFT code's match a calculation with all the electrons."}, "notes": ["A Bader charge is not an oxidation state: in a salt it's usually smaller, and in an alloy it also counts how the atoms share the space.", "Our own script averages the atoms' charges, and gives any maximum of the density on a bond between two like atoms of a non-metal or metalloid to those atoms.", "Electrons between the atoms, as in an electride, count as an atom's unless the density has a maximum there.", "The values leave out spin–orbit coupling."], "values": {"mean_charges_e": {"La": 1.2, "Hf": 1.53, "Zr": 1.5, "Pt": -2.72}, "mean_basin_volumes_Å3": {"La": 26.3, "Hf": 15.6, "Zr": 15.6, "Pt": 35.1}}, "structure": {"cell": {"a": 6.691, "b": 13.773, "c": 6.688}, "sites": [["La", "8j", 0.2476, 0.1903, 0], ["Hf", "4a", 0, 0, 0.25], ["Zr", "4b", 0.5, 0, 0.25], ["Pt", "8j", 0.2469, 0.9046, 0]], "relaxed_in": "r²SCAN", "starting_structure": "a calculated one from the Alexandria database"}, "ground_state": {"method": "r²SCAN", "program": "our DFT code", "energy_above_hull_meV_per_atom": 0, "magnetic_order": "none"}, "run_times": {"this_property": ["Our DFT code, r²SCAN single point with Bader charges (12 atoms, 288 k-points): 23 s on 16 vCPUs (AMD EPYC)."]}}